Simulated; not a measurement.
{"material": "amorphous SiO₂/largely crystalline HfO₂ with an oxide layer of 75% Sr and 25% Sc", "family": "dipole layers between amorphous silica and largely crystalline hafnia", "design": {"dopant": "Sc", "codopant": "Sr", "share": 75}, "added_cations_1e14_per_cm2": {"Sc": 1.81, "Sr": 5.44}, "method": "Learned potentials made this structure. NEP89 quenched the two films, and PET-MAD relaxed them, and then, with every mass set to 25 u, melted the middle of the stack at 5000 K, held it at 3200 K for 4.5 ps, cooled it to 1400 K in 9 ps and then to 100 K, and relaxed it. r²SCAN at 500 eV (PAW, Γ point, dipole correction) then relaxed it for up to 12 steps, towards 0.12 eV/Å. Atoms tagged 0 stayed where the potentials put them, and those tagged 2 moved as one body. The undoped stacks' and crystalline oxides' values were calculated beforehand in the DFT code, with the same PAW files. A threshold shift is the vacuum step of a blank, which is the same stack with a layer of HfO₂, less this stack's.", "check_against_measurements": "This method missed its check: for six elements, differences between mean shifts were 0.32 V off, where 0.25 was allowed and predicting no change gives 0.44. That supports a large change's direction, and not its size. The other quantities are unchecked. Measured with Sc alone, in other stacks: −0.05 V for a whole film of its oxide, with fixed charge taken out (Adachi et al., ECS Transactions 11(4), 157, 2007). Measured with Sr alone, in other stacks: the most negative of five caps of unknown dose (Kirsch et al., Applied Physics Letters, 2008), whose shifts were 0.25 to 0.6 V in size (Sivasubramani et al., VLSI Symposium 2007).", "limits": "There is no silicon channel, gate metal or fixed charge, and the layer was put at the interface by hand. The potentials have no explicit long-range electrostatics. PET-MAD's energies favour large dipoles more than r²SCAN's do, so it probably exaggerates differences between layers. The slab's free faces can set its gap. The melt's height is fixed by an assumed volume for each oxide, which the added thickness mostly repeats.", "note": "This is one small glass. Its step scatters from glass to glass by 0.6 to 1.2 V, depending on the layer, so only the mean of many is a prediction. A state's shares are as the DFT code divides it among the atoms, and another division would give other shares.", "zero_of_the_shifts": "The blank only adds HfO₂ to HfO₂, which should shift nothing, yet its vacuum step lies 0.26 ± 0.05 V from that of the stack with no layer, for an unknown cause. So the zero of these shifts is unsure by about that much, and those from the blank were mostly more negative than the measured ones.", "threshold_shift_of_all_cells_V": {"mean": -0.955, "standard_error": 0.077, "cells": 127, "mean_from_the_stack_with_no_layer": -0.691}, "r2SCAN": {"vacuum_step_hafnia_less_silica_eV": 0.613, "slab_gap_eV": 3.496, "highest_filled_state_shares": {"Si": 0.01, "O": 0.92, "Hf": 0.05, "Sr": 0.0, "Sc": 0.02}, "lowest_empty_state_shares": {"Si": 0.25, "O": 0.67, "Hf": 0.0, "Sr": 0.08, "Sc": 0.0}, "threshold_shift_V": -1.879, "largest_force_left_eV_per_angstrom": 1.246, "dopants": {"Sc": {"effective_coordination_number": 4.5, "oxygen_bond_angstrom": 2.073, "share_of_its_oxygens_on_Si": 0.56, "share_of_its_oxygens_on_Hf": 0.44}, "Sr": {"effective_coordination_number": 4.5, "oxygen_bond_angstrom": 2.465, "share_of_its_oxygens_on_Si": 0.71, "share_of_its_oxygens_on_Hf": 0.29}}, "Si_O_Si_bridges": 43, "oxygens_on_one_Si": 10, "O_O_bonds": 0}, "structure_from_the_learned_potentials": {"cell_angstrom": [10.5, 10.5, 29.0], "elements": "Si O Si O O O O O O Si O O Si O O O Si O O O Si O O O Si O O O O O Si O Si Si Si Si Si Si O O O O O Si Si O O O Si O O Si O Si Si O O Si O Si O O O O Si O O O O O Si O O O O Hf O O O O Hf O O Hf O Hf Hf O O O O O Hf O Hf O Hf O Hf Hf Hf O Hf O Hf O Hf O Hf O O Hf O O Hf O Hf O O O O O O Hf Hf Hf Hf O O O O Hf O O O O O O O O O Hf O O O O Sr O Sc Sr O O Sc Sr O O O O Sr Sr Sr", "tags": "11010110011110111000000011111010111100011100100100101001100110111001000112222112122212121111211211121212221122211211221112111221122222221111221211111111111111111", "positions_angstrom": [[8.304, 5.22, 13.65], [8.266, 1.651, 13.324], [9.562, 9.841, 6.494], [0.051, 7.935, 11.324], [8.583, 8.67, 5.886], [0.131, 5.396, 11.121], [0.032, 10.467, 11.734], [3.155, 3.699, 8.049], [9.185, 4.072, 5.79], [3.576, 5.404, 11.534], [1.241, 0.98, 13.798], [3.133, 0.647, 9.651], [7.735, 8.179, 9.748], [2.905, 9.26, 7.782], [3.136, 8.633, 10.444], [6.483, 4.061, 10.128], [2.538, 9.694, 9.39], [1.441, 1.63, 7.485], [7.373, 2.01, 5.969], [2.531, 6.176, 7.499], [7.741, 3.559, 6.42], [5.068, 5.57, 7.779], [2.299, 7.861, 5.559], [6.284, 1.317, 8.24], [0.674, 10.085, 13.203], [1.286, 3.132, 9.796], [8.866, 9.345, 9.88], [5.184, 5.435, 11.973], [6.145, 0.366, 12.107], [8.574, 0.166, 7.511], [6.18, 9.249, 12.219], [7.752, 3.458, 8.076], [3.17, 8.339, 12.044], [7.766, 3.159, 9.654], [6.271, 4.281, 11.712], [7.131, 1.661, 12.167], [7.122, 0.737, 6.984], [2.515, 6.272, 5.882], [0.587, 4.054, 7.505], [2.085, 9.213, 12.889], [5.977, 2.853, 12.463], [3.499, 5.583, 9.889], [2.121, 0.061, 5.581], [1.067, 1.28, 5.916], [9.622, 6.615, 11.456], [4.037, 5.784, 5.405], [10.129, 0.573, 5.582], [0.932, 9.638, 9.474], [3.575, 5.255, 8.334], [0.416, 9.106, 7.006], [7.76, 4.613, 12.252], [7.108, 8.424, 6.585], [9.048, 6.588, 13.01], [5.492, 5.781, 6.219], [1.964, 9.177, 6.456], [6.515, 8.596, 10.736], [4.644, 8.75, 12.614], [1.657, 3.068, 8.221], [7.347, 8.009, 8.145], [0.096, 3.79, 10.822], [8.418, 6.814, 10.348], [6.373, 9.893, 6.426], [2.975, 6.755, 12.24], [0.271, 2.954, 12.159], [10.308, 9.358, 10.587], [0.985, 2.749, 5.207], [1.237, 5.369, 5.334], [7.69, 1.854, 10.642], [6.233, 7.219, 5.953], [6.572, 4.59, 5.892], [0.334, 4.105, 5.904], [7.066, 8.886, 13.488], [0.416, 9.611, 19.695], [2.363, 8.13, 21.973], [0.6, 3.197, 23.788], [4.112, 7.017, 22.259], [5.858, 5.61, 21.774], [0.57, 4.282, 19.67], [4.095, 1.189, 20.091], [7.616, 0.39, 23.724], [5.989, 0.298, 19.657], [4.108, 3.201, 23.786], [0.607, 0.388, 23.73], [4.106, 1.766, 22.261], [7.625, 8.42, 16.398], [0.612, 7.014, 22.266], [9.374, 5.419, 19.578], [7.604, 3.2, 23.784], [9.319, 4.136, 17.878], [7.899, 9.667, 19.292], [2.691, 9.159, 18.795], [0.423, 2.512, 15.943], [9.355, 4.349, 23.361], [9.263, 3.662, 9.956], [5.847, 5.354, 19.57], [2.351, 0.353, 21.776], [9.41, 0.416, 19.703], [4.189, 4.122, 19.628], [7.689, 2.824, 18.208], [2.354, 4.349, 23.361], [2.233, 0.374, 19.675], [5.856, 2.881, 21.966], [0.82, 8.018, 18.539], [4.105, 5.64, 23.727], [0.602, 1.763, 22.259], [4.119, 8.449, 23.788], [7.424, 7.976, 18.314], [0.615, 6.73, 20.182], [5.857, 4.35, 23.355], [7.612, 8.449, 23.786], [5.863, 8.133, 21.964], [4.064, 7.834, 18.099], [2.315, 6.645, 18.12], [9.355, 5.609, 21.78], [2.375, 5.24, 19.595], [7.606, 4.27, 19.754], [9.365, 9.602, 23.357], [9.366, 8.131, 21.972], [6.003, 4.092, 17.744], [0.643, 1.626, 20.107], [5.533, 9.09, 18.789], [0.617, 8.446, 23.793], [5.83, 6.67, 17.938], [4.08, 2.796, 17.94], [0.533, 2.936, 17.83], [7.608, 1.765, 22.255], [5.865, 9.599, 23.356], [7.522, 6.79, 20.083], [2.392, 1.395, 17.941], [5.86, 0.357, 21.774], [7.603, 5.642, 23.733], [7.612, 7.016, 22.26], [4.109, 0.39, 23.729], [2.353, 2.877, 21.976], [9.361, 0.356, 21.769], [2.349, 5.605, 21.778], [9.379, 7.025, 18.206], [5.866, 1.552, 18.178], [4.14, 6.686, 20.076], [4.411, 2.878, 16.022], [0.606, 5.638, 23.738], [2.364, 9.599, 23.361], [7.64, 1.585, 20.117], [9.354, 2.884, 21.967], [7.519, 2.47, 16.184], [0.577, 8.782, 16.786], [5.742, 7.548, 14.959], [9.49, 4.453, 14.378], [6.161, 3.728, 15.735], [2.188, 10.338, 15.974], [7.045, 5.427, 14.666], [2.933, 4.073, 12.012], [10.165, 2.603, 14.065], [2.545, 1.862, 11.818], [10.17, 9.411, 14.222], [9.389, 1.518, 18.067], [3.954, 8.462, 16.271], [2.35, 3.953, 17.911], [9.704, 7.386, 15.484], [8.088, 0.042, 15.201], [4.168, 1.142, 7.616]]}, "structure_after_r2SCAN": {"cell_angstrom": [10.5, 10.5, 29.0], "elements": "Si O Si O O O O O O Si O O Si O O O Si O O O Si O O O Si O O O O O Si O Si Si Si Si Si Si O O O O O Si Si O O O Si O O Si O Si Si O O Si O Si O O O O Si O O O O O Si O O O O Hf O O O O Hf O O Hf O Hf Hf O O O O O Hf O Hf O Hf O Hf Hf Hf O Hf O Hf O Hf O Hf O O Hf O O Hf O Hf O O O O O O Hf Hf Hf Hf O O O O Hf O O O O O O O O O Hf O O O O Sr O Sc Sr O O Sc Sr O O O O Sr Sr Sr", "tags": "11010110011110111000000011111010111100011100100100101001100110111001000112222112122212121111211211121212221122211211221112111221122222221111221211111111111111111", "positions_angstrom": [[8.416, 4.574, 13.34], [7.6, 1.287, 13.342], [9.562, 9.841, 6.494], [-0.039, 7.422, 11.125], [8.583, 8.67, 5.886], [-0.292, 4.845, 10.824], [0.108, 10.002, 11.747], [3.155, 3.699, 8.049], [9.185, 4.072, 5.79], [3.636, 5.108, 11.469], [1.28, 0.474, 13.833], [3.019, 0.366, 9.818], [7.623, 8.023, 9.741], [2.905, 9.26, 7.782], [3.057, 8.276, 10.399], [6.271, 3.594, 9.957], [2.456, 9.428, 9.44], [1.441, 1.63, 7.485], [7.373, 2.01, 5.969], [2.531, 6.176, 7.499], [7.741, 3.559, 6.42], [5.068, 5.57, 7.779], [2.299, 7.861, 5.559], [6.284, 1.317, 8.24], [0.709, 9.614, 13.231], [1.228, 2.903, 9.753], [8.794, 9.114, 9.986], [5.272, 5.237, 11.83], [5.514, 0.026, 11.999], [8.574, 0.166, 7.511], [5.97, 8.963, 12.038], [7.752, 3.458, 8.076], [3.121, 7.892, 11.984], [7.48, 2.551, 9.464], [6.175, 3.908, 11.532], [6.588, 1.271, 12.072], [7.122, 0.737, 6.984], [2.515, 6.272, 5.882], [0.587, 4.054, 7.505], [2.125, 8.758, 12.911], [5.607, 2.592, 12.304], [3.5, 5.519, 9.88], [2.121, 0.061, 5.581], [1.067, 1.28, 5.916], [9.41, 6.18, 11.226], [4.037, 5.784, 5.405], [10.129, 0.573, 5.582], [0.859, 9.269, 9.438], [3.575, 5.255, 8.334], [0.416, 9.106, 7.006], [7.763, 4.036, 11.939], [7.108, 8.424, 6.585], [8.877, 6.089, 12.792], [5.492, 5.781, 6.219], [1.964, 9.177, 6.456], [6.266, 8.456, 10.498], [4.611, 8.191, 12.544], [1.657, 3.068, 8.221], [7.347, 8.009, 8.145], [-0.157, 3.201, 10.718], [8.165, 6.57, 10.239], [6.373, 9.893, 6.426], [2.86, 6.325, 12.229], [0.199, 2.498, 12.105], [10.273, 8.949, 10.589], [0.985, 2.749, 5.207], [1.237, 5.369, 5.334], [7.209, 1.328, 10.575], [6.233, 7.219, 5.953], [6.572, 4.59, 5.892], [0.334, 4.105, 5.904], [7.108, 8.692, 13.086], [1.347, 8.776, 18.879], [3.349, 7.224, 21.362], [1.586, 2.29, 23.177], [5.098, 6.11, 21.649], [6.843, 4.703, 21.163], [1.562, 3.426, 19.043], [5.101, 0.326, 19.287], [8.602, -0.517, 23.114], [7.045, -0.626, 19.018], [5.094, 2.294, 23.176], [1.592, -0.519, 23.12], [5.091, 0.859, 21.651], [8.316, 7.444, 15.835], [1.598, 6.107, 21.656], [10.324, 4.628, 18.987], [8.59, 2.293, 23.173], [10.242, 3.365, 17.392], [8.906, 8.847, 18.524], [3.674, 8.219, 18.286], [1.395, 2.482, 15.458], [10.34, 3.443, 22.75], [9.115, 2.65, 9.851], [6.779, 4.407, 19.033], [3.336, -0.554, 21.165], [10.391, -0.407, 19.06], [5.156, 3.18, 19.224], [8.664, 2.021, 17.643], [3.34, 3.442, 22.75], [3.159, -0.533, 19.049], [6.842, 1.974, 21.355], [1.826, 7.109, 17.835], [5.09, 4.734, 23.117], [1.588, 0.856, 21.648], [5.104, 7.542, 23.177], [8.343, 7.062, 17.742], [1.6, 5.859, 19.538], [6.843, 3.444, 22.744], [8.597, 7.543, 23.175], [6.848, 7.226, 21.354], [5.055, 6.919, 17.602], [3.343, 5.718, 17.502], [10.341, 4.703, 21.17], [3.405, 4.36, 19.026], [8.542, 3.4, 19.203], [10.351, 8.695, 22.746], [10.351, 7.224, 21.362], [6.806, 2.99, 17.232], [1.607, 0.74, 19.544], [6.532, 8.099, 18.381], [1.602, 7.539, 23.183], [6.76, 5.696, 17.418], [5.078, 1.773, 17.532], [1.541, 2.209, 17.346], [8.593, 0.859, 21.644], [6.85, 8.692, 22.746], [8.543, 5.896, 19.492], [3.189, 0.487, 17.349], [6.845, -0.55, 21.163], [8.589, 4.735, 23.122], [8.598, 6.11, 21.65], [5.094, -0.517, 23.119], [3.339, 1.971, 21.365], [10.346, -0.551, 21.159], [3.334, 4.698, 21.167], [10.342, 6.216, 17.573], [7.071, 0.42, 17.387], [5.087, 5.78, 19.506], [5.311, 1.482, 15.579], [1.592, 4.732, 23.127], [3.349, 8.692, 22.751], [8.622, 0.729, 19.506], [10.34, 1.977, 21.357], [8.727, 1.851, 15.583], [1.728, 7.768, 16.032], [6.363, 6.769, 14.333], [9.71, 4.047, 14.047], [6.892, 2.569, 15.079], [3.273, 9.481, 15.394], [7.184, 4.542, 14.339], [3.1, 3.708, 11.804], [10.433, 2.196, 14.238], [2.516, 1.576, 11.945], [10.18, 8.817, 14.095], [10.437, 0.758, 17.456], [4.963, 7.758, 15.842], [3.47, 3.02, 17.412], [10.437, 6.571, 14.966], [8.118, -0.692, 15.012], [4.067, 1.08, 7.918]]}, "run_times": ["melt and quench of 2 cells with the learned potential PET-MAD, 64 runs (161 atoms): 1,983 to 5,101 s each on 4 vCPUs (AMD EPYC, Intel Xeon).", "r²SCAN relaxation, 127 runs (161 atoms): 94 to 748 s each on 16 vCPUs (AMD EPYC, Intel Xeon).", "HSE06 single point, 4 runs (161 atoms): 388 to 964 s each on 16 vCPUs (AMD EPYC, Intel Xeon)."]}